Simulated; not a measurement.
{"material": "Si₀.₂₁₈₇₅Ge₀.₇₈₁₂₅/Si₀.₄₀₆₂₅Ge₀.₅₉₃₇₅ on Si₀.₂₅Ge₀.₇₅(001)", "family": "junctions of silicon, germanium and tin", "design": {"substrate": "Si0.25Ge0.75", "face": "001", "first": "Si0.21875Ge0.78125", "second": "Si0.40625Ge0.59375"}, "junction": "Si₀.₂₁₈₇₅Ge₀.₇₈₁₂₅/Si₀.₄₀₆₂₅Ge₀.₅₉₃₇₅ on Si₀.₂₅Ge₀.₇₅(001)", "substrate": "Si0.25Ge0.75", "face": "001", "method": "VASP. Each layer is strained to the substrate's lattice and relaxed in r²SCAN+rVV10. Its band edges are HSE06's, plus the shift that spin–orbit coupling gives the valence edge in r²SCAN. A superlattice of the two, relaxed in r²SCAN, lines them up. An alloy's conduction edge is the centre of its lowest unfolded valley. Its valence edge comes from the centre of its cell's three top levels, split again by the standard three-band formula, with its parents' calculated splitting under this strain and the cell's own strength of spin–orbit coupling.", "check_against_measurements": {"summary": "Against 19 measured junctions on (001), the barrier for holes missed by 0.10 eV on average, which passed narrowly. Most were measured by only one laboratory each, 17 have pure silicon as one side, and only three differ in tin, by up to 10%. The four barriers for electrons all join silicon to alloys with at most 35% germanium, so those in germanium-rich or tin alloys are unchecked, as are junctions of germanium with its tin alloys, the (110) face and the gaps.", "properties": {"barrier for holes": {"bar": "met", "least_change_taken_as_resolved": "0.2 eV"}, "barrier for electrons": {"bar": "missed, with only four measured junctions against the six needed, though those were 0.05 eV off on average", "least_change_taken_as_resolved": "0.2 eV"}}}, "limits": "The atoms are at rest and the interfaces abrupt. Each layer is taken as coherent and uniform, whether or not it could be grown so. This method's gaps are mostly too small, by up to about 0.3 eV in cubic III–V compounds, 0.5 in cubic II–VI ones and 0.9 in ZnO, so it can close a narrow gap that is really open. Against the centre of the top levels in cells of 256 atoms, in r²SCAN without spin–orbit coupling, an alloy's valence edge was mostly within 0.04 eV, but up to 0.12 too low in alloys of very unlike anions, whose highest, partly localised level lay up to 0.18 above it. The small cell also mixes the valleys, so the conduction edge can lie 0.3 eV above the cell's lowest level, and is then uncertain by about 0.1.", "definition": "A barrier is the step in energy that a carrier meets in passing from the first layer into the second, as the mean of the superlattice's two interfaces. For electrons it is the second layer's conduction edge less the first's, and for holes the first layer's valence edge less the second's.", "barriers_eV": {"HSE06": {"electrons": -0.21, "holes": 0.095}, "HSE06 with spin–orbit coupling": {"electrons": -0.21, "holes": 0.131}}, "alignment_as_calculated": "of type II, with electrons in the second layer and holes in the first, whose edges lie 0.73 eV apart, though its smaller barrier is near enough to zero for the method's error to change the type", "first_layer": {"material": "Si0.21875Ge0.78125", "cell": "one special quasirandom structure of 32 atoms", "unstrained_a_by_Vegards_law_A": 5.602, "mean_strain_in_plane_percent": -0.11, "strain_along_growth_axis_percent": -0.06, "mean_tensile_stress_in_plane_GPa": -0.0, "mean_bond_lengths_A": {"Ge–Ge": 2.441, "Si–Ge": 2.4, "Si–Si": 2.369}, "band_gap_eV": {"HSE06": 1.018, "HSE06 with spin–orbit coupling": 0.938}, "HSE06_valleys_above_conduction_edge_eV": {"Δ": [0.01, 0.01, 0.0], "L": [0.07, 0.06, 0.06, 0.04], "X": [0.13, 0.13, 0.09], "Γ": [0.59]}, "splitting_of_top_two_valence_bands_from_its_parents_under_this_strain_eV": 0.011, "small_cells_own_highest_level_above_the_valence_edge_eV": 0.001, "structure_before_relaxing": {"cell_A": [[7.914, 0.0, 0.0], [0.0, 7.914, 0.0], [0.0, 0.0, 11.215]], "symbols": ["Ge", "Si", "Ge", "Si", "Ge", "Si", "Ge", "Si", "Ge", "Ge", "Si", "Ge", "Ge", "Ge", "Ge", "Ge", "Si", "Si", "Ge", "Ge", "Ge", "Ge", "Ge", "Ge", "Ge", "Ge", "Ge", "Ge", "Ge", "Ge", "Ge", "Ge"], "positions_A": [[0.0, 0.0, 0.701], [1.978, 0.0, 2.103], [1.978, 1.978, 3.505], [0.0, 1.978, 4.907], [0.0, 0.0, 6.309], [1.978, 0.0, 7.711], [1.978, 1.978, 9.112], [0.0, 1.978, 10.514], [0.0, 3.957, 0.701], [1.978, 3.957, 2.103], [1.978, 5.935, 3.505], [0.0, 5.935, 4.907], [0.0, 3.957, 6.309], [1.978, 3.957, 7.711], [1.978, 5.935, 9.112], [0.0, 5.935, 10.514], [3.957, 0.0, 0.701], [5.935, 0.0, 2.103], [5.935, 1.978, 3.505], [3.957, 1.978, 4.907], [3.957, 0.0, 6.309], [5.935, 0.0, 7.711], [5.935, 1.978, 9.112], [3.957, 1.978, 10.514], [3.957, 3.957, 0.701], [5.935, 3.957, 2.103], [5.935, 5.935, 3.505], [3.957, 5.935, 4.907], [3.957, 3.957, 6.309], [5.935, 3.957, 7.711], [5.935, 5.935, 9.112], [3.957, 5.935, 10.514]]}, "structure_after_relaxing": {"cell_A": [[7.914, 0.0, 0.0], [0.0, 7.914, 0.0], [0.0, 0.0, 11.197]], "symbols": ["Ge", "Si", "Ge", "Si", "Ge", "Si", "Ge", "Si", "Ge", "Ge", "Si", "Ge", "Ge", "Ge", "Ge", "Ge", "Si", "Si", "Ge", "Ge", "Ge", "Ge", "Ge", "Ge", "Ge", "Ge", "Ge", "Ge", "Ge", "Ge", "Ge", "Ge"], "positions_A": [[0.004, 0.023, 0.729], [1.996, -0.017, 2.1], [1.955, 1.947, 3.493], [0.005, 1.962, 4.886], [0.032, 0.024, 6.292], [1.971, 0.008, 7.699], [1.955, 1.942, 9.11], [0.009, 1.964, 10.51], [0.01, 3.933, 0.676], [1.97, 3.978, 2.123], [1.977, 5.968, 3.467], [0.03, 5.953, 4.864], [0.004, 3.934, 6.256], [1.973, 3.947, 7.703], [1.978, 5.969, 9.08], [0.005, 5.949, 10.503], [3.953, 0.001, 0.755], [5.918, 0.007, 2.078], [5.959, 1.94, 3.499], [3.953, 1.967, 4.893], [3.927, 0.001, 6.322], [5.945, 0.006, 7.693], [5.959, 1.971, 9.135], [3.948, 1.94, 10.533], [3.948, 3.956, 0.707], [5.945, 3.947, 2.099], [5.936, 5.969, 3.469], [3.927, 5.949, 4.87], [3.952, 3.958, 6.286], [5.94, 3.952, 7.698], [5.935, 5.944, 9.104], [3.952, 5.974, 10.526]]}}, "second_layer": {"material": "Si0.40625Ge0.59375", "cell": "one special quasirandom structure of 32 atoms", "unstrained_a_by_Vegards_law_A": 5.561, "mean_strain_in_plane_percent": 0.63, "strain_along_growth_axis_percent": -0.69, "mean_tensile_stress_in_plane_GPa": 1.2, "mean_bond_lengths_A": {"Ge–Ge": 2.446, "Si–Ge": 2.403, "Si–Si": 2.372}, "band_gap_eV": {"HSE06": 0.904, "HSE06 with spin–orbit coupling": 0.86}, "HSE06_valleys_above_conduction_edge_eV": {"Δ": [0.15, 0.15, 0.0], "X": [0.28, 0.26, 0.12], "L": [0.35, 0.35, 0.36, 0.35], "Γ": [1.17]}, "splitting_of_top_two_valence_bands_from_its_parents_under_this_strain_eV": 0.061, "small_cells_own_highest_level_above_the_valence_edge_eV": -0.001, "structure_before_relaxing": {"cell_A": [[7.914, 0.0, 0.0], [0.0, 7.914, 0.0], [0.0, 0.0, 11.057]], "symbols": ["Si", "Si", "Ge", "Ge", "Ge", "Si", "Si", "Ge", "Ge", "Ge", "Ge", "Ge", "Ge", "Si", "Ge", "Ge", "Si", "Ge", "Si", "Ge", "Ge", "Si", "Ge", "Si", "Si", "Ge", "Ge", "Si", "Ge", "Ge", "Si", "Si"], "positions_A": [[0.0, 0.0, 0.691], [1.978, 0.0, 2.073], [1.978, 1.978, 3.455], [0.0, 1.978, 4.837], [0.0, 0.0, 6.219], [1.978, 0.0, 7.601], [1.978, 1.978, 8.983], [0.0, 1.978, 10.366], [0.0, 3.957, 0.691], [1.978, 3.957, 2.073], [1.978, 5.935, 3.455], [0.0, 5.935, 4.837], [0.0, 3.957, 6.219], [1.978, 3.957, 7.601], [1.978, 5.935, 8.983], [0.0, 5.935, 10.366], [3.957, 0.0, 0.691], [5.935, 0.0, 2.073], [5.935, 1.978, 3.455], [3.957, 1.978, 4.837], [3.957, 0.0, 6.219], [5.935, 0.0, 7.601], [5.935, 1.978, 8.983], [3.957, 1.978, 10.366], [3.957, 3.957, 0.691], [5.935, 3.957, 2.073], [5.935, 5.935, 3.455], [3.957, 5.935, 4.837], [3.957, 3.957, 6.219], [5.935, 3.957, 7.601], [5.935, 5.935, 8.983], [3.957, 5.935, 10.366]]}, "structure_after_relaxing": {"cell_A": [[7.914, 0.0, 0.0], [0.0, 7.914, 0.0], [0.0, 0.0, 11.045]], "symbols": ["Si", "Si", "Ge", "Ge", "Ge", "Si", "Si", "Ge", "Ge", "Ge", "Ge", "Ge", "Ge", "Si", "Ge", "Ge", "Si", "Ge", "Si", "Ge", "Ge", "Si", "Ge", "Si", "Si", "Ge", "Ge", "Si", "Ge", "Ge", "Si", "Si"], "positions_A": [[0.025, -0.0, 0.704], [1.99, -0.007, 2.016], [1.986, 1.945, 3.412], [-0.023, 1.969, 4.816], [-0.004, 0.004, 6.277], [1.995, 0.024, 7.62], [2.015, 1.974, 8.964], [0.035, 1.944, 10.342], [-0.005, 3.957, 0.678], [2.015, 3.966, 2.038], [2.013, 5.972, 3.434], [0.014, 5.944, 4.842], [0.027, 3.951, 6.246], [1.991, 3.932, 7.624], [2.008, 5.939, 8.968], [-0.023, 5.97, 10.348], [3.932, 0.004, 0.658], [5.925, 0.026, 2.038], [5.927, 1.973, 3.439], [3.98, 1.965, 4.821], [3.96, -0.025, 6.24], [5.918, -0.028, 7.627], [5.901, 1.945, 8.992], [3.925, 1.972, 10.364], [3.96, 3.954, 0.633], [5.896, 3.93, 2.061], [5.904, 5.94, 3.464], [3.946, 5.947, 4.843], [3.93, 3.978, 6.21], [5.923, 3.987, 7.631], [5.905, 5.969, 8.998], [3.976, 5.944, 10.369]]}}, "superlattice_before_relaxing": {"cell_A": [[7.914, 0.0, 0.0], [0.0, 7.914, 0.0], [0.0, 0.0, 33.363]], "symbols": ["Ge", "Si", "Ge", "Si", "Ge", "Si", "Ge", "Si", "Ge", "Ge", "Si", "Ge", "Ge", "Ge", "Ge", "Ge", "Si", "Si", "Ge", "Ge", "Ge", "Ge", "Ge", "Ge", "Ge", "Ge", "Ge", "Ge", "Ge", "Ge", "Ge", "Ge", "Ge", "Si", "Ge", "Si", "Ge", "Ge", "Si", "Ge", "Si", "Si", "Ge", "Ge", "Ge", "Ge", "Ge", "Ge", "Si", "Si", "Ge", "Ge", "Ge", "Si", "Si", "Ge", "Ge", "Ge", "Ge", "Ge", "Ge", "Si", "Ge", "Ge", "Si", "Ge", "Si", "Ge", "Ge", "Si", "Ge", "Si", "Si", "Ge", "Ge", "Si", "Ge", "Ge", "Si", "Si", "Si", "Si", "Ge", "Ge", "Ge", "Ge", "Ge", "Ge", "Si", "Ge", "Si", "Ge", "Si", "Ge", "Ge", "Si"], "positions_A": [[0.004, 0.023, 0.729], [1.996, 7.897, 2.1], [1.955, 1.947, 3.493], [0.005, 1.962, 4.886], [0.032, 0.024, 6.292], [1.971, 0.008, 7.699], [1.955, 1.942, 9.11], [0.009, 1.964, 10.51], [0.01, 3.933, 0.676], [1.97, 3.978, 2.123], [1.977, 5.968, 3.467], [0.03, 5.953, 4.864], [0.004, 3.934, 6.256], [1.973, 3.947, 7.703], [1.978, 5.969, 9.08], [0.005, 5.949, 10.503], [3.953, 0.001, 0.755], [5.918, 0.007, 2.078], [5.959, 1.94, 3.499], [3.953, 1.967, 4.893], [3.927, 0.001, 6.322], [5.945, 0.006, 7.693], [5.959, 1.971, 9.135], [3.948, 1.94, 10.533], [3.948, 3.956, 0.707], [5.945, 3.947, 2.099], [5.936, 5.969, 3.469], [3.927, 5.949, 4.87], [3.952, 3.958, 6.286], [5.94, 3.952, 7.698], [5.935, 5.944, 9.104], [3.952, 5.974, 10.526], [0.004, 0.023, 11.926], [1.996, 7.897, 13.297], [1.955, 1.947, 14.69], [0.005, 1.962, 16.083], [0.01, 3.933, 11.873], [1.97, 3.978, 13.321], [1.977, 5.968, 14.664], [0.03, 5.953, 16.061], [3.953, 0.001, 11.952], [5.918, 0.007, 13.275], [5.959, 1.94, 14.696], [3.953, 1.967, 16.09], [3.948, 3.956, 11.904], [5.945, 3.947, 13.296], [5.936, 5.969, 14.666], [3.927, 5.949, 16.067], [0.025, 7.914, 17.5], [1.99, 7.907, 18.812], [1.986, 1.945, 20.207], [7.891, 1.969, 21.612], [7.91, 0.004, 23.073], [1.995, 0.024, 24.416], [2.015, 1.974, 25.76], [0.035, 1.944, 27.138], [7.909, 3.957, 17.474], [2.015, 3.966, 18.833], [2.013, 5.972, 20.23], [0.014, 5.944, 21.637], [0.027, 3.951, 23.042], [1.991, 3.932, 24.42], [2.008, 5.939, 25.764], [7.891, 5.97, 27.144], [3.932, 0.004, 17.454], [5.925, 0.026, 18.834], [5.927, 1.973, 20.235], [3.98, 1.965, 21.617], [3.96, 7.889, 23.036], [5.918, 7.886, 24.423], [5.901, 1.945, 25.788], [3.925, 1.972, 27.16], [3.96, 3.954, 17.429], [5.896, 3.93, 18.856], [5.904, 5.94, 20.26], [3.946, 5.947, 21.639], [3.93, 3.978, 23.006], [5.923, 3.987, 24.427], [5.905, 5.969, 25.794], [3.976, 5.944, 27.165], [0.025, 7.914, 28.545], [1.99, 7.907, 29.857], [1.986, 1.945, 31.252], [7.891, 1.969, 32.657], [7.909, 3.957, 28.519], [2.015, 3.966, 29.878], [2.013, 5.972, 31.275], [0.014, 5.944, 32.682], [3.932, 0.004, 28.499], [5.925, 0.026, 29.879], [5.927, 1.973, 31.28], [3.98, 1.965, 32.662], [3.96, 3.954, 28.474], [5.896, 3.93, 29.901], [5.904, 5.94, 31.305], [3.946, 5.947, 32.684]]}, "superlattice_after_relaxing": {"cell_A": [[7.914, 0.0, 0.0], [0.0, 7.914, 0.0], [0.0, 0.0, 33.363]], "symbols": ["Ge", "Si", "Ge", "Si", "Ge", "Si", "Ge", "Si", "Ge", "Ge", "Si", "Ge", "Ge", "Ge", "Ge", "Ge", "Si", "Si", "Ge", "Ge", "Ge", "Ge", "Ge", "Ge", "Ge", "Ge", "Ge", "Ge", "Ge", "Ge", "Ge", "Ge", "Ge", "Si", "Ge", "Si", "Ge", "Ge", "Si", "Ge", "Si", "Si", "Ge", "Ge", "Ge", "Ge", "Ge", "Ge", "Si", "Si", "Ge", "Ge", "Ge", "Si", "Si", "Ge", "Ge", "Ge", "Ge", "Ge", "Ge", "Si", "Ge", "Ge", "Si", "Ge", "Si", "Ge", "Ge", "Si", "Ge", "Si", "Si", "Ge", "Ge", "Si", "Ge", "Ge", "Si", "Si", "Si", "Si", "Ge", "Ge", "Ge", "Ge", "Ge", "Ge", "Si", "Ge", "Si", "Ge", "Si", "Ge", "Ge", "Si"], "positions_A": [[-0.001, -0.001, 0.738], [2.0, 7.893, 2.094], [1.959, 1.949, 3.482], [0.006, 1.963, 4.875], [0.033, 0.026, 6.288], [1.969, 0.009, 7.701], [1.953, 1.942, 9.115], [0.01, 1.964, 10.518], [0.005, 3.958, 0.681], [1.979, 3.981, 2.109], [1.982, 5.966, 3.464], [0.033, 5.952, 4.861], [0.006, 3.932, 6.252], [1.971, 3.945, 7.705], [1.976, 5.969, 9.082], [0.005, 5.948, 10.51], [3.958, -0.02, 0.744], [5.914, -0.001, 2.082], [5.956, 1.943, 3.49], [3.952, 1.967, 4.89], [3.925, 0.004, 6.325], [5.946, 0.007, 7.694], [5.96, 1.971, 9.139], [3.947, 1.941, 10.536], [3.954, 3.979, 0.678], [5.937, 3.957, 2.096], [5.932, 5.97, 3.479], [3.924, 5.949, 4.877], [3.951, 3.955, 6.289], [5.942, 3.951, 7.698], [5.938, 5.943, 9.106], [3.952, 5.971, 10.528], [0.005, 0.023, 11.935], [2.002, 7.895, 13.302], [1.96, 1.939, 14.702], [0.003, 1.931, 16.09], [0.011, 3.932, 11.883], [1.968, 3.976, 13.338], [1.982, 5.973, 14.676], [0.025, 5.983, 16.063], [3.952, -0.0, 11.95], [5.911, 0.006, 13.275], [5.954, 1.932, 14.704], [3.954, 1.964, 16.117], [3.946, 3.955, 11.915], [5.945, 3.944, 13.307], [5.932, 5.974, 14.667], [3.932, 5.949, 16.088], [0.023, 7.933, 17.472], [1.978, 7.916, 18.808], [1.98, 1.944, 20.211], [7.886, 1.97, 21.614], [7.909, 0.005, 23.074], [1.996, 0.025, 24.414], [2.015, 1.976, 25.757], [0.036, 1.948, 27.14], [7.913, 3.936, 17.42], [2.001, 3.955, 18.824], [2.002, 5.97, 20.216], [0.016, 5.943, 21.643], [0.027, 3.951, 23.044], [1.992, 3.931, 24.417], [2.008, 5.937, 25.762], [7.891, 5.968, 27.147], [3.935, -0.003, 17.487], [5.936, 0.017, 18.835], [5.934, 1.977, 20.221], [3.984, 1.967, 21.607], [3.96, 7.888, 23.028], [5.917, 7.885, 24.423], [5.9, 1.946, 25.787], [3.923, 1.974, 27.155], [3.957, 3.959, 17.448], [5.911, 3.939, 18.84], [5.914, 5.936, 20.261], [3.943, 5.946, 21.624], [3.929, 3.98, 22.999], [5.922, 3.989, 24.425], [5.904, 5.969, 25.793], [3.977, 5.943, 27.161], [0.027, 7.915, 28.542], [1.995, 7.905, 29.851], [1.997, 1.939, 31.247], [7.898, 1.963, 32.64], [7.908, 3.958, 28.535], [2.027, 3.971, 29.886], [2.026, 5.981, 31.285], [0.001, 5.952, 32.654], [3.93, 0.005, 28.487], [5.92, 0.033, 29.864], [5.917, 1.961, 31.288], [3.973, 1.931, 32.69], [3.96, 3.954, 28.469], [5.884, 3.927, 29.913], [5.89, 5.956, 31.293], [3.958, 5.983, 32.713]]}, "run_times": ["r²SCAN+rVV10 relaxation of a strained layer in VASP, 2 runs (32 atoms): 1,077 to 1,466 s each on 16 vCPUs (AMD EPYC).", "r²SCAN and HSE06 levels of a strained layer in VASP, 2 runs (32 atoms): 2,513 to 3,277 s each on 16 vCPUs (AMD EPYC).", "r²SCAN levels of a strained layer, without and with spin–orbit coupling, in VASP, 2 runs (32 atoms): 566 to 835 s each on 16 vCPUs (AMD EPYC).", "r²SCAN relaxation of the superlattice in VASP (96 atoms): 939 s on 60 vCPUs (AMD EPYC)."]}